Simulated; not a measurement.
{"formula": "NbNi14Cu", "space_group": "P4/mmm", "property": "relaxed structure and formation energy", "method": {"name": "r²SCAN", "program": "dft", "known_error": "On magnetic metals in our tests, it missed measured formation enthalpies by 0.08 eV per atom and volumes by 2% on average. Its competing phases and elements may have used any of our builds. Put on one zero, their energies agreed within 0.13 meV per atom in nine of ten, but about one magnetic run in fifty ended in another state."}, "notes": ["A learned potential took the relaxation's first steps, and DFT finished it. No distortion of lower symmetry was looked for, except any that an order of spins or orbitals brings, so the crystal may be unstable against one.", "The hull is built from a list of measured and predicted phases of these elements, in the same method. Most of those were relaxed by a learned potential and then loosely by DFT, which in a few left the potential's cell as it was.", "In our tests the cohesive energies of 22 transition metals missed by 0.4 eV per atom on average, and a compound carries its elements' errors in proportion.", "The states at the Fermi level are averaged over about 0.1 eV.", "A label such as Ni1 counts that element's sites, in the structure's order.", "The formation energy is relative to bcc Nb, ferromagnetic fcc Ni and fcc Cu.", "Our list of phases has no other structure of this formula, so none was compared.", "r²SCAN can give a metal moments that are too large, or that the real one lacks, and can choose the wrong order."], "caution": "Some of these results are doubtful; see the notes after them.", "values": {"formation_energy_eV_per_atom": -0.014, "energy_above_hull_meV_per_atom": 56, "cohesive_energy_eV_per_atom": 4.73, "band_gap_eV": 0.0, "states_at_fermi_level_per_eV_per_atom": 1.11, "unenhanced_sommerfeld_coefficient_mJ_per_K2_per_mol_of_atoms": 2.61, "density_g_per_cm3": 9.25, "volume_Å3_per_atom": 10.97, "magnetic_order": "ferromagnetic", "kind_of_order_is_decided_in_this_method": false, "net_moment_μB_per_formula_unit": 7.22, "dimensions_of_bonding": 3, "is_polar": false, "nearest_neighbours_Å": {"Ni–Ni": 2.45, "Nb–Ni": 2.5, "Ni–Cu": 2.5}, "neighbours": {"Nb": "12 Ni (4 at 2.50 and 8 at 2.54 Å) [cuboctahedron]", "Ni1, Ni2 and Ni3": "12 Ni at 2.45 to 2.50 Å [cuboctahedron]", "Ni4": "2 Nb at 2.50 Å, 2 Cu at 2.50 Å and 8 Ni at 2.53 Å [cuboctahedron]", "Ni5": "10 Ni at 2.45 to 2.53 Å, 1 Cu at 2.52 Å and 1 Nb at 2.54 Å [cuboctahedron]", "Cu": "12 Ni (4 at 2.50 and 8 at 2.52 Å) [cuboctahedron]"}, "shortest_distances_of_other_pairs_Å": {"Nb–Cu": 3.53}, "lowest_mixture_of_other_formulas": [{"formula": "Ni", "share_of_atoms": 0.688}, {"formula": "NbNi3", "space_group": "Pmmn", "share_of_atoms": 0.25, "formation_energy_eV_per_atom": -0.281, "structure_is_from": "the Materials Project"}, {"formula": "Cu", "share_of_atoms": 0.062}], "energy_above_that_mixture_meV_per_atom": 56}, "structure": {"cell": {"a": 4.994, "c": 7.041}, "sites": [["Nb", "1a", 0, 0, 0], ["Ni", "1b", 0, 0, 0.5], ["Ni", "1d", 0.5, 0.5, 0.5], ["Ni", "2e", 0, 0.5, 0.5], ["Ni", "2f", 0, 0.5, 0], ["Ni", "8r", 0.2526, 0.2526, 0.257], ["Cu", "1c", 0.5, 0.5, 0]], "relaxed_in": "r²SCAN", "before_relaxation": {"source": "a calculated one from the Alexandria database", "space_group": "P4/mmm", "cell": {"a": 5.054, "c": 7.119}, "sites": [["Nb", "1a", 0, 0, 0], ["Ni", "1b", 0, 0, 0.5], ["Ni", "1d", 0.5, 0.5, 0.5], ["Ni", "2e", 0, 0.5, 0.5], ["Ni", "2f", 0, 0.5, 0], ["Ni", "8r", 0.2523, 0.2523, 0.2568], ["Cu", "1c", 0.5, 0.5, 0]]}}, "notes_on_the_results": {"notes": ["The magnetic order is undecided, since the lowest states are too close to rank with confidence."]}, "run_times": {"relaxation_and_ground_state": ["The learned potential PET-OMat, first guess at the structure, which DFT may not use (16 atoms): 9 s on 4 vCPUs (AMD EPYC).", "r²SCAN single point, 16 runs (16 atoms): from 23 s (245 k-points, light settings) to 2.0 min (245 k-points, spin-polarised, light settings) on 4 vCPUs (Intel Xeon), summing to 19 min.", "r²SCAN single point, 32 runs (spin-polarised): from 20 s (16 atoms, 245 k-points, light settings) to 4.8 min (32 atoms, 588 k-points) on 16 vCPUs (Intel Xeon), summing to 31 min.", "r²SCAN relaxation, 3 runs (spin-polarised, 5 steps): from 25 s (16 atoms, 216 k-points) to 3.5 min (32 atoms, 128 k-points) on 16 vCPUs (Intel Xeon), summing to 7.3 min.", "r²SCAN single point, 7 runs (16 atoms, 245 k-points, spin-polarised, light settings): 85 s to 14 min each on 16 vCPUs (Intel Xeon), summing to 50 min.", "r²SCAN single point, 3 runs (16 atoms, 245 k-points, spin-polarised, light settings): 2.7 to 6.6 min each on 32 vCPUs, summing to 16 min.", "r²SCAN single point, with its SCF unconverged (16 atoms, 245 k-points, spin-polarised, light settings): 19 min on 4 vCPUs (Intel Xeon).", "r²SCAN single point with band energies (16 atoms, 1,176 k-points, bands at 144 k-points, spin-polarised): 1.9 min on 16 vCPUs (Intel Xeon).", "Together these used 35 vCPU-hours."]}}